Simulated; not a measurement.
{"formula": "Na2NpSe3", "space_group": "C2/m", "property": "Bader charges", "method": {"name": "r²SCAN+rVV10, with Bader's analysis of the density", "program": "our DFT code", "known_error": "In our tests on over 100 crystals, our DFT code's and VASP's mean charges of an element differed by 0.01 e in the median, and by about 0.3 e at most, in perchlorates, where our DFT code's match a calculation with all the electrons."}, "notes": ["A Bader charge is not an oxidation state: in a salt it's usually smaller, and in an alloy it also counts how the atoms share the space.", "Our own script averages the atoms' charges, and gives any maximum of the density on a bond between two like atoms of a non-metal or metalloid to those atoms.", "The values leave out spin–orbit coupling.", "The remaining notes are on the crystal's structure and ground state.", "A partly filled 5f shell has several states in r²SCAN, and a calculation can end in one that is up to 0.1 eV per atom above the lowest, with another gap and another ranking of the magnetic orders.", "The ground state's moments on neptunium are the spins alone, without the orbital moments that spin–orbit coupling brings. The real moments on neptunium, and their order, may be quite different, or they may vanish.", "r²SCAN puts the filled 5f levels of neptunium too high and the empty ones too low, so the real gap may be much wider than r²SCAN's.", "With spin–orbit coupling a gap in r²SCAN+rVV10 is usually too narrow, so it needn't be nearer the real one than the gap without.", "r²SCAN+rVV10 can choose the wrong magnetic order, or give one to a crystal that really has none."], "caution": "The crystal's structure or ground state is in some doubt; see the notes after the results.", "values": {"mean_charges_e": {"Na": 0.86, "Np": 1.92, "Se": -1.21}, "mean_basin_volumes_Å3": {"Na": 9.6, "Np": 20.2, "Se": 38.2}}, "structure": {"cell": {"a": 7.228, "b": 12.516, "c": 7.22, "beta": 109.56}, "sites": [["Na", "2a", 0, 0, 0], ["Na", "2d", 0, 0.5, 0.5], ["Na", "4g", 0, 0.3399, 0], ["Np", "4h", 0, 0.1673, 0.5], ["Se", "4i", 0.2264, 0, 0.7341], ["Se", "8j", 0.2452, 0.1763, 0.2664]], "relaxed_in": "r²SCAN+rVV10", "starting_structure": "a calculated one, made by putting other elements into a structure from the Materials Project or the Crystallography Open Database and relaxing it with the learned potential PET-OMat"}, "ground_state": {"method": "r²SCAN+rVV10", "program": "our DFT code", "energy_above_hull_meV_per_atom": 0, "magnetic_order": "antiferromagnetic"}, "notes_on_the_results": {"notes": ["The remaining notes are on the crystal's structure and ground state.", "The ground state's band edges weren't searched for again with spin–orbit coupling, so its gap with that may be too wide."]}, "run_times": {"this_property": ["Our DFT code, r²SCAN+rVV10 single point with Bader charges (24 atoms, 75 k-points, spin-polarised): 15 min on 16 vCPUs (Intel Xeon)."]}}